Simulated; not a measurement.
{"formula": "La3Te2S", "space_group": "P-3m1", "property": "phonon-limited electrical resistivity", "method": {"name": "Harmonic phonons and their coupling to the electrons by linear response in r²SCAN, without spin–orbit coupling, and then the Boltzmann equation, whose result our own script scales to the converged plasma energy", "program": "dft", "known_error": "In our tests it gave 0.35 to 1.6 times the measured resistivities of 37 compounds, and typically 0.85 times."}, "notes": ["Te and S are ordered here on sites with like surroundings, over which a real sample may mix them at random. The resistivity is the ordered model's. Scattering by disorder is left out, and can far outweigh the phonons', so the disordered alloy's may be many times higher.", "The mesh of phonons stands for a supercell 11 Å wide. The electrons' smearing of 0.4 eV, with which the phonons were calculated, can hide a weak charge-density wave. For the sums over the Fermi surface, the phonons and their coupling were interpolated onto a much denser mesh.", "The resistivity that is given without an axis is the inverse of the conductivity's mean over directions, the mean free path is a mean too, and the plasma energy a root mean square.", "In our tests on 20 superconductors, λ in r²SCAN was typically 1.5 times the value inferred from experiment."], "structure": {"cell": {"a": 4.377, "c": 11.103}, "sites": [["La", "1a", 0, 0, 0], ["La", "2d", "1/3", "2/3", 0.3611], ["Te", "2d", "1/3", "2/3", 0.821], ["S", "1b", 0, 0, 0.5]], "relaxed_in": "r²SCAN+rVV10", "starting_structure": "a calculated one from the Open Quantum Materials Database"}, "values": {"resistivity_300K_microohm_cm": 45, "resistivity_by_axis_300K_microohm_cm": {"a": 49, "c": 37}, "resistivity_rise_300K_percent_per_K": 0.35, "resistivity_77K_microohm_cm": 9.2, "resistivity_of_8nm_wire_along_best_of_three_axes_300K_microohm_cm": 57, "current_weighted_mean_free_path_300K_nm": 4.4, "drude_lifetime_300K_fs": 8.1, "electronic_thermal_conductivity_by_wiedemann_franz_300K_W_per_m_K": 16, "plasma_energy_eV": 3.7, "plasma_energy_by_axis_eV": {"a": 3.5, "c": 4.0}, "root_mean_square_fermi_speed_1e6_m_per_s": 0.49, "states_of_both_spins_at_fermi_level_per_eV_per_atom": 0.68, "electron_phonon_coupling_lambda": 0.45, "transport_electron_phonon_coupling": 0.51, "phonon_energy_below_which_half_of_the_transport_coupling_lies_meV": 10, "phonon_energy_below_which_half_of_the_resistivity_at_77K_lies_meV": 9.5}, "ground_state": {"method": "r²SCAN+rVV10", "program": "dft", "energy_above_hull_meV_per_atom": 22, "magnetic_order": "none"}, "notes_on_the_results": {"notes": ["The values aren't for the structure given, but for the one to which it relaxes again in r²SCAN without dispersion forces, where its volume is 1.4% larger.", "In μΩ cm, the resistivity is 1207 times the transport coupling, λ_tr, over the square of the plasma energy in eV, times 0.98 for how fully 300 K excites the phonons, and times 1.00 for the rest: the current favours the states that scatter least, and the bands change within kT of the Fermi level. The rise with temperature and the value at 77 K are by Ziman's formula, which at 77 K lay 10 to 80% above the full Boltzmann equation in our tests.", "The wire is a square one along c, the best of three directions at right angles, whose walls scatter every electron diffusely. Wires in other directions may differ: in our two tests on cubic metals, they gave up to 7% more in NiAl, and about twice as much in ReO₃.", "The mean free path isn't scaled to the converged plasma energy, and its convergence with the mesh for the Fermi surface wasn't checked. With an eighth of the points on the mesh for the Fermi surface, the resistivity comes out 1% lower, and the wire's differs by under 1%. The full mesh's density of states is within 3% of the converged one. The phonons' own mesh wasn't refined. The phonons were calculated directly at none of the wavevectors that would double the primitive cell, so an instability there could be missed."]}, "run_times": {"this_property": ["r²SCAN single point, 2 runs (6 atoms): 8 s (54 k-points) and 35 s (605 k-points) on 4 vCPUs (Intel Xeon).", "r²SCAN relaxation (6 atoms, 243 k-points, 4 steps): 20 s on 4 vCPUs (Intel Xeon).", "r²SCAN DFPT electron–phonon coupling with its ground state, Boltzmann resistivity and Eliashberg equations (6 atoms, 243 k-points, 9-point q-mesh, 4,608-point fine k- and q-mesh): 22 min on 60 vCPUs (Intel Xeon).", "Together these used 22 vCPU-hours."]}}